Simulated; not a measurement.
{"formula": "SrVI4", "space_group": "C2/m", "property": "one free layer's structure and bands, and the energy to peel it off the crystal", "method": {"name": "r²SCAN+U+rVV10 (U = 1 eV on V), with HSE06 for the gap that is marked so", "program": "dft", "known_error": "Layers with moments or a Hubbard U are all but untested against measurement, and in our tests of r²SCAN+rVV10 on others its exfoliation energies lay within the wide scatter of measurements for three crystals and 35% under the one measurement for a fourth, the gaps of 11 monolayers were on average a fifth narrower than tunnelling spectra give on a substrate (which itself narrows them), and the ionisation energies of three dichalcogenides were within 0.15 eV of the usual values on a substrate, so that with the narrow gaps their affinities came out 0.4 to 0.6 eV too large, while wide-gap BN's ionisation energy was 1.5 eV too small. Those tests were all without HSE06."}, "notes": ["X lies along the layer's a, and Y along its b.", "Here k is in the reciprocal vectors of the layer's cell.", "The layer's gap and levels depend on the Hubbard U, and on the program: in our tests on three such layers, two programs' gaps differed by 0.03 to 0.5 eV.", "The layer's other figures leave out spin–orbit coupling.", "The free layer keeps the order of spins that it has within the crystal, and no other was tried.", "The shortest contact between the crystal's layers is I–I.", "The layer was relaxed with about 14 Å of vacuum between its images, keeping its symmetry, and wasn't tested for distortions or unstable vibrations. Its cell is converged to about 0.3% by its stress, with any steps made between relaxations in fixed cells.", "The space group and the ground state are the bulk crystal's, as are the sizes of the errors in the later notes, though their warnings about the method hold for the layer too.", "The remaining notes are on the crystal's structure and ground state.", "In our tests on five chlorides and bromides, the gap in r²SCAN with a U was up to 1.5 eV too narrow.", "r²SCAN+U+rVV10 can choose the wrong magnetic order, or give one to a crystal that really has none."], "caution": "Some of these results are doubtful; see the notes after them.", "values": {"exfoliation_energy_meV_per_Å2": 11.4, "exfoliation_energy_meV_per_atom": 65, "layer_band_gap_eV": 2.86, "layer_gap_is_direct": null, "layer_least_direct_gap_within_one_spin_eV": 2.92, "layer_least_direct_gap_at": "Y", "layer_band_gap_hse06_eV": 3.83, "layer_band_gap_with_spin_orbit_eV": 2.83, "layer_ionisation_energy_eV": 6.11, "layer_electron_affinity_eV": 3.25, "layer_magnetic_order": "ferromagnetic", "layer_net_moment_μB_per_formula_unit": 3.0, "layer_thickness_between_outermost_nuclei_Å": 3.58, "layer_strain_when_freed_percent": {"least": -0.3, "greatest": 0.0}, "layer_spacing_in_the_crystal_Å": 6.81, "shortest_contact_between_layers_Å": 4.23}, "structure": {"free_layer": {"layer_group_in_its_standard_setting": "p2/m11", "cell": {"a": 4.347, "b": 7.764, "gamma": 90.0}, "columns": ["element", "x", "y", "height_Å", "moment_within_its_sphere_μB"], "atoms": [["Sr", 0.0, 0.0, 0.0, 0.0], ["V", 0.5, 0.5, 0.0, 2.73], ["I", 0.5, 0.2045, -1.789, -0.01], ["I", 0.0, 0.6391, -1.642, -0.02], ["I", 0.0, 0.3609, 1.642, -0.02], ["I", 0.5, 0.7955, 1.789, -0.01]], "relaxed_in": "r²SCAN+U+rVV10 (U = 1 eV on V)"}, "bulk_crystal": {"cell": {"a": 13.917, "b": 4.347, "c": 7.785, "beta": 101.69}, "sites": [["Sr", "2a", 0, 0, 0], ["V", "2d", 0, 0.5, 0.5], ["I", "4i", 0.1197, 0, 0.4043], ["I", "4i", 0.3691, 0, 0.158]], "relaxed_in": "r²SCAN+U+rVV10 (U = 1 eV on V)", "starting_structure": "a calculated one from the Alexandria database"}}, "ground_state": {"method": "r²SCAN+U+rVV10", "program": "dft", "energy_above_hull_meV_per_atom": 49, "magnetic_order": "ferromagnetic", "kind_of_order_is_decided_in_this_method": false}, "notes_on_the_results": {"notes": ["The layer's gap comes out indirect, with its valence top at Y and its conduction bottom at a point near k = (0.22, 0.2), but by under 0.1 eV, too little for the method to settle.", "In HSE06, by the DFT code, at the same positions and without spin–orbit coupling, the layer's gap is 3.83 eV. The crystal's gap in HSE06 is 3.75 eV.", "In the DFT code's r²SCAN+U+rVV10, the layer's gap is 2.83 eV with spin–orbit coupling and 2.86 eV without. The run with the coupling was started with the spins along the layer's normal.", "The remaining notes are on the crystal's structure and ground state.", "The magnetic order is undecided, since the lowest states are too close to rank with confidence.", "The gap depends on the order: in r²SCAN+U+rVV10 and on the same k-points, another state, with opposed spins and no net moment, has a gap that is 0.08 eV wider."]}, "run_times": {"this_property": ["r²SCAN+U+rVV10 single point, 12 runs (6 atoms, spin-polarised): from 31 s to 39 s (both of those: 72 k-points) on 4 vCPUs (Intel Xeon), summing to 6.9 min.", "r²SCAN+U+rVV10 relaxation in a fixed cell, 4 runs (6 atoms, 18 k-points, spin-polarised, cell with vacuum, 4 steps): 13 to 20 s each on 16 vCPUs (Intel Xeon), summing to 68 s.", "r²SCAN+U+rVV10 single point with band energies, 7 runs (6 atoms, spin-polarised, cell with vacuum): from 16 s (18 k-points, bands at 34 k-points) to 32 s (18 k-points, bands at 46 k-points) on 16 vCPUs (Intel Xeon), summing to 2.7 min.", "HSE06 single point with band energies (6 atoms, 18 k-points, bands at 5 k-points, spin-polarised): 63 s on 32 vCPUs (Intel Xeon).", "HSE06 single point with band energies (6 atoms, 36 k-points, bands at 6 k-points, spin-polarised): 34 s on 16 vCPUs (Intel Xeon).", "r²SCAN+U+rVV10+SOC single point with band energies (6 atoms, 15 k-points, bands at 18 k-points, cell with vacuum): 33 s on 16 vCPUs (Intel Xeon).", "Together these used 2.3 vCPU-hours."]}}